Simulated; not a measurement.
{"formula": "LaCuFeO4(O2)", "space_group": "P1", "property": "relaxed structure and formation energy", "method": {"name": "r²SCAN+U (U = 2.5 eV on Fe)", "program": "dft", "known_error": "On oxides and halides with a U in our tests, it missed measured formation enthalpies by 0.03 eV per atom and volumes by 1% on average. Its competing phases and elements may have used one too. Put on one zero, their energies agreed within 0.13 meV per atom in nine of ten, but about one magnetic run in fifty ended in another state."}, "notes": ["A learned potential took the relaxation's first steps, and DFT finished it. No distortion of lower symmetry was looked for, except any that an order of spins or orbitals brings, so the crystal may be unstable against one.", "The hull is built from a list of measured and predicted phases of these elements, in the same method. Most of those were relaxed by a learned potential and then loosely by DFT, which in a few left the potential's cell as it was.", "The energies of the metals with a U, and of O₂, F₂ and Cl₂, each have a shift that is fitted to measured formation enthalpies.", "A label such as O1 counts that element's sites, in the structure's order.", "The formation energy is relative to double hcp La, fcc Cu, Fe's fitted energy and O₂'s fitted energy.", "Our list of phases has no other structure of this formula, so none was compared.", "r²SCAN binds monovalent Cu in oxides too weakly against divalent Cu and the metal, by about 0.1 eV for each Cu atom in our test against measurement. So it makes Cu₂O unstable against CuO and Cu, though the real one is stable.", "Its gap is called direct or indirect in the zone of the magnetic cell, which is twice as large as the crystal's primitive cell and folds its bands.", "In our tests on oxides, the gap in r²SCAN with a U missed measured ones by 0.5 eV on average, and was about as often too wide as too narrow.", "r²SCAN+U can choose the wrong magnetic order, or give one to a crystal that really has none."], "structure": {"cell": {"a": 4.101, "b": 5.106, "c": 6.505, "alpha": 77.55, "beta": 76.06, "gamma": 72.42}, "sites": [["La", "1a", 0, 0, 0], ["Cu", "1a", 0.253, 0.1519, 0.4839], ["Fe", "1a", 0.7634, 0.7306, 0.6416], ["O", "1a", 0.2009, 0.428, 0.1009], ["O", "1a", 0.2183, 0.817, 0.6407], ["O", "1a", 0.2542, 0.4716, 0.2793], ["O", "1a", 0.5972, 0.8385, 0.9168], ["O", "1a", 0.6989, 0.9769, 0.3704], ["O", "1a", 0.9053, 0.3426, 0.6747]], "relaxed_in": "r²SCAN+U (U = 2.5 eV on Fe)", "before_relaxation": {"source": "a calculated one from the Alexandria database", "space_group": "P1", "cell": {"a": 4.169, "b": 5.166, "c": 6.57, "alpha": 77.91, "beta": 74.88, "gamma": 71.66}, "sites": [["La", "1a", 0, 0, 0], ["Cu", "1a", 0.2613, 0.1426, 0.4866], ["Fe", "1a", 0.7726, 0.7275, 0.6446], ["O", "1a", 0.1853, 0.4305, 0.1084], ["O", "1a", 0.231, 0.8081, 0.6458], ["O", "1a", 0.2659, 0.4597, 0.2834], ["O", "1a", 0.5961, 0.8458, 0.9202], ["O", "1a", 0.7168, 0.9684, 0.3722], ["O", "1a", 0.9127, 0.3386, 0.6837]]}}, "values": {"formation_energy_eV_per_atom": -1.624, "energy_above_hull_meV_per_atom": 159, "band_gap_eV": 1.01, "gap_is_direct": false, "least_direct_gap_eV": 1.02, "density_g_per_cm3": 4.72, "volume_Å3_per_atom": 13.84, "magnetic_order": "antiferromagnetic", "kind_of_order_is_decided_in_this_method": true, "net_moment_μB_per_formula_unit": 0.0, "dimensions_of_bonding": 3, "is_polar": true, "nearest_neighbours_Å": {"O–O": 1.31, "Cu–O": 1.82, "Fe–O": 1.87, "La–O": 2.27}, "neighbours": {"La": "8 O at 2.27 to 2.96 Å [1 more O at 3.35 Å]", "Cu": "4 O (1 at 1.82, 2 at 1.83 and 1 at 1.87 Å) [CuO₄, with angles of 87 to 168°]", "Fe": "5 O at 1.87 to 2.14 Å", "O1": "1 O at 1.31 Å and 2 La at 2.76 and 2.80 Å", "O2": "1 Cu at 1.82 Å, 2 Fe at 2.04 and 2.14 Å and 1 La at 2.56 Å", "O3": "1 O at 1.31 Å, 1 Cu at 1.87 Å (O–O–Cu 109°) and 1 La at 2.96 Å", "O4": "1 Fe at 1.89 Å and 2 La at 2.27 and 2.30 Å", "O5 and O6": "1 Cu at 1.83 Å, 1 Fe at 1.87 to 1.96 Å (Cu–O–Fe 92 to 123°) and 1 La at 2.42 to 2.47 Å"}, "shortest_distances_of_other_pairs_Å": {"Cu–Fe": 2.72, "La–Cu": 3.26, "La–Fe": 3.4}, "lowest_mixture_of_other_formulas": [{"formula": "La2CuFeO6", "space_group": "P2_1/c", "share_of_atoms": 0.513, "formation_energy_eV_per_atom": -2.605, "structure_is_by_analogy": true}, {"formula": "LaCu7O12", "space_group": "Im-3", "share_of_atoms": 0.171, "formation_energy_eV_per_atom": -1.125, "structure_is_by_analogy": true}, {"formula": "O2", "share_of_atoms": 0.167}, {"formula": "Fe2O3", "space_group": "R-3c", "share_of_atoms": 0.15, "formation_energy_eV_per_atom": -1.703, "structure_is_from": "the Materials Project"}], "energy_above_that_mixture_meV_per_atom": 159}, "notes_on_the_results": {"notes": ["Through its 8 O, La shares edges with 1 Cu and 2 Fe, and corners with 4 La, 2 Cu and 2 Fe. Through its 4 O, Cu shares edges with 1 La and 1 Fe, and corners with 2 La and 2 Fe. Through its 5 O, Fe shares edges with 2 La and 1 Cu, and corners with 2 La, 2 Cu and 2 Fe (Fe–O–Fe 157°).", "Occupations of the d shells' natural orbitals, out of 1 for each spin, with U = 2.5 eV on Fe: Fe, majority 1.00 × 2, 0.99, 0.98 × 2 and minority 0.26, 0.22, 0.19, 0.12, 0.09."]}, "run_times": {"relaxation_and_ground_state": ["The learned potential PET-OMat, first guess at the structure, which DFT may not use (9 atoms): 13 s on 4 vCPUs (Intel Xeon).", "r²SCAN+U single point, 4 runs (9 atoms): from 23 s (144 k-points, light settings) to 55 s (90 k-points, spin-polarised) on 4 vCPUs (AMD EPYC), summing to 2.5 min.", "r²SCAN+U single point, 11 runs (spin-polarised): from 10 s (9 atoms, 144 k-points, light settings) to 40 s (18 atoms, 168 k-points) on 16 vCPUs, summing to 4.2 min.", "r²SCAN+U search for the lowest filling of the orbitals (9 atoms, 18 k-points, spin-polarised, light settings): 16 s on 4 vCPUs (AMD EPYC).", "r²SCAN+U relaxation, 4 runs: from 13 s (9 atoms, 168 k-points, 2 steps) to 87 s (9 atoms, 315 k-points, spin-polarised, 9 steps) on 16 vCPUs (AMD EPYC), summing to 3.0 min.", "r²SCAN+U single point with band energies, 3 runs (18 atoms, 168 k-points, spin-polarised): from 40 s (bands at 15 k-points) to 74 s (bands at 155 k-points) on 16 vCPUs (AMD EPYC), summing to 2.6 min.", "Together these used 2.8 vCPU-hours."]}}